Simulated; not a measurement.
{"formula": "Tb4N2Te3", "space_group": "Pnna", "property": "Bader charges", "method": {"name": "r²SCAN+rVV10, with Bader's analysis of the density", "program": "our DFT code", "known_error": "In our tests on ten compounds of lanthanides with 4f in the core, our DFT code's charge on the lanthanide was 0.03 to 0.08 e higher than VASP's, and no other element's differed by more."}, "notes": ["A Bader charge is not an oxidation state: in a salt it's usually smaller, and in an alloy it also counts how the atoms share the space.", "Our own script averages the atoms' charges, and gives any maximum of the density on a bond between two like atoms of a non-metal or metalloid to those atoms.", "The values leave out spin–orbit coupling.", "The remaining notes are on the crystal's structure and ground state.", "Tb is calculated as trivalent, with its 4f electrons held in the core, so their moment and levels are left out. Its PAW file is pslibrary's, regenerated with an added f projector that was set by agreement with VASP.", "The gap in r²SCAN+rVV10 is typically 20 to 30% too narrow, by our tests.", "With spin–orbit coupling a gap in r²SCAN+rVV10 is usually too narrow, so it needn't be nearer the real one than the gap without.", "The ground state's values with spin–orbit coupling are our DFT code's without it, plus the changes that VASP finds in r²SCAN, since our DFT code can't add it with our PAW files that hold 4f electrons in the core."], "caution": "The crystal's structure or ground state is in some doubt; see the notes after the results.", "values": {"mean_charges_e": {"Tb": 1.86, "N": -1.78, "Te": -1.29}, "mean_basin_volumes_Å3": {"Tb": 17.5, "N": 17.3, "Te": 42.6}}, "structure": {"cell": {"a": 7.281, "b": 11.633, "c": 10.983}, "sites": [["Tb", "8e", 0.0236, 0.0908, 0.1771], ["Tb", "8e", 0.1646, 0.6536, 0.1165], ["N", "4c", 0.25, 0, 0.275], ["N", "4d", 0.156, 0.25, 0.25], ["Te", "4c", 0.25, 0, 0.6098], ["Te", "8e", 0.1307, 0.1621, 0.918]], "relaxed_in": "r²SCAN+rVV10", "starting_structure": "a calculated one from the Materials Project"}, "ground_state": {"method": "r²SCAN+rVV10", "program": "our DFT code", "energy_above_hull_meV_per_atom": 0, "magnetic_order_without_4f_moments": "none"}, "notes_on_the_results": {"notes": ["The remaining notes are on the crystal's structure and ground state.", "The ground state's band edges weren't searched for again with spin–orbit coupling, so its gap with that may be too wide."]}, "run_times": {"this_property": ["Our DFT code, r²SCAN+rVV10 single point with Bader charges (36 atoms, 54 k-points): 51 s on 16 vCPUs (AMD EPYC)."]}}